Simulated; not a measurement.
{"formula": "Rb4OBrCl", "space_group": "Cmcm", "property": "band gap", "method": {"name": "HSE06, without phonons or spin–orbit coupling, but for the values that name the coupling", "program": "dft", "known_error": "In our tests on 150 semiconductors to which it gave 1 to 4 eV, HSE06 missed the measured gap by 0.3 eV on average, and was up to about 1 eV too narrow in ionic ones."}, "values": {"band_gap_eV": 1.7, "gap_type": "direct", "valence_top_at": "Γ", "conduction_bottom_at": "Γ", "least_direct_gap_eV": 1.7, "band_gap_with_spin_orbit_eV": 1.7}, "structure": {"cell": {"a": 7.56, "b": 16.817, "c": 7.569}, "sites": [["Rb", "4c", 0, 0.089, 0.25], ["Rb", "4c", 0, 0.4045, 0.25], ["Rb", "8d", 0.25, 0.25, 0], ["O", "4c", 0, 0.2471, 0.25], ["Br", "4c", 0, 0.6072, 0.25], ["Cl", "4c", 0, 0.888, 0.25]], "relaxed_in": "r²SCAN+rVV10", "starting_structure": "a calculated one from the Alexandria database"}, "ground_state": {"method": "r²SCAN+rVV10", "program": "dft", "energy_above_hull_meV_per_atom": 35, "band_gap_eV": 0.77, "magnetic_order": "none"}, "notes_on_the_results": {"notes": ["Spin–orbit coupling doesn't change the gap in r²SCAN on this structure, and so is taken not to change HSE06's."]}, "run_times": {"this_property": ["HSE06 single point (14 atoms, 36 k-points): 19 s on 32 vCPUs (Intel Xeon).", "r²SCAN single point, 2 runs (14 atoms): 16 s (3×3×3 k-mesh) and 33 s (90 k-points) on 4 vCPUs (Intel Xeon).", "r²SCAN single point with band energies (14 atoms, 48 k-points, bands at 76 k-points): 24 s on 16 vCPUs (Intel Xeon).", "r²SCAN single point with band energies, 3 runs (14 atoms, 48 k-points): from 24 s (bands at 5 k-points) to 28 s (bands at 7 k-points) on 4 vCPUs (Intel Xeon), summing to 78 s.", "r²SCAN+SOC single point with band energies (14 atoms, 36 k-points, with a search for the band edges over many further k-points): 34 s on 16 vCPUs (Intel Xeon).", "Together these used 34 vCPU-minutes.", "Of these, the runs added for a study of the band edges with spin–orbit coupling (methods run: r²SCAN, r²SCAN+SOC) used 24 vCPU-minutes.", "A calculation may also rest on runs that weren't added for it."]}}